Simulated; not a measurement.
{"formula": "Mg15Ag", "space_group": "P-6m2", "property": "Bader charges", "method": {"name": "r²SCAN, with Bader's analysis of the density", "program": "our DFT code", "known_error": "In our tests on over 100 crystals, our DFT code's and VASP's mean charges of an element differed by 0.01 e in the median, and by about 0.3 e at most, in perchlorates, where our DFT code's match a calculation with all the electrons."}, "notes": ["A Bader charge is not an oxidation state: in a salt it's usually smaller, and in an alloy it also counts how the atoms share the space.", "Our own script averages the atoms' charges, and gives any maximum of the density on a bond between two like atoms of a non-metal or metalloid to those atoms.", "Electrons between the atoms, as in an electride, count as an atom's unless the density has a maximum there."], "caution": "Some of these results are doubtful; see the notes after them.", "values": {"mean_charges_e": {"Mg": null, "Ag": -2.98}, "mean_basin_volumes_Å3": {"Mg": 13.8, "Ag": 47.7}, "electrons_outside_the_atoms_per_formula_unit": null}, "structure": {"cell": {"a": 6.301, "c": 10.164}, "sites": [["Mg", "1a", 0, 0, 0], ["Mg", "2h", "1/3", "2/3", 0.2465], ["Mg", "3j", 0.5013, 0.4987, 0], ["Mg", "3k", 0.498, 0.502, 0.5], ["Mg", "6n", 0.8355, 0.1645, 0.2564], ["Ag", "1b", 0, 0, 0.5]], "relaxed_in": "r²SCAN", "starting_structure": "a calculated one, made by putting other elements into a structure from the Materials Project or the Crystallography Open Database and relaxing it with the learned potential PET-OMat"}, "ground_state": {"method": "r²SCAN", "program": "our DFT code", "energy_above_hull_meV_per_atom": 17, "magnetic_order": "none"}, "notes_on_the_results": {"notes": ["The density has maxima away from the nuclei, whose 9.57 electrons per formula unit belong to no atom.", "Some are so faint that a small change of the density could remove them. Mg has +0.84 e with them and about +0.26 without, so its charge is not settled.", "The basins leave out 27% of the cell, where the density is under 0.001 electrons per bohr³ or belongs to no atom."]}, "run_times": {"this_property": ["Our DFT code, r²SCAN single point with Bader charges (16 atoms, 847 k-points): 37 s on 16 vCPUs (AMD EPYC)."]}}